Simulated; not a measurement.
{"formula": "Li2CuPdCl6", "space_group": "P1", "property": "magnetic ground state among collinear orders", "method": {"name": "r²SCAN", "program": "dft", "known_error": "On insulators without a U in our tests, it told rightly whether a magnet has a net moment or is an antiferromagnet in 124 of 135, missed measured ordered moments by 0.4 μB on average, and gave an order to 9 of 22 that really have none. Its competing phases and elements may have used any of our builds. Put on one zero, their energies agreed within 0.13 meV per atom in nine of ten, but about one magnetic run in fifty ended in another state."}, "notes": ["The moments are spins alone, and a site's is that within a sphere whose radius is about 0.4 of its atom's shortest bond.", "A label such as Cl3 counts that element's sites, in the structure's order.", "r²SCAN binds monovalent Cu in halides too weakly against divalent Cu and the metal, by 0.3 to 0.5 eV for each Cu atom in our tests against measurement. So it makes the real CuCl, CuBr and CuI unstable, and halides with less Cu too stable."], "caution": "Some of these results are doubtful; see the notes after them.", "structure": {"cell": {"a": 6.201, "b": 6.305, "c": 6.848, "alpha": 73.52, "beta": 61.15, "gamma": 62.37}, "sites": [["Li", "1a", 0, 0, 0], ["Li", "1a", 0.4185, 0.5362, 0.4756], ["Cu", "1a", 0.1043, 0.2306, 0.4396], ["Pd", "1a", 0.6237, 0.7388, 0.9303], ["Cl", "1a", -0.0079, 0.842, 0.7109], ["Cl", "1a", 0.2583, 0.6385, 0.1645], ["Cl", "1a", 0.2998, 0.1899, 0.6568], ["Cl", "1a", 0.5291, 0.9531, 0.2076], ["Cl", "1a", 0.7047, 0.5256, 0.6586], ["Cl", "1a", 0.8922, 0.2924, 0.2297]], "relaxed_in": "r²SCAN", "starting_structure": "a calculated one from the Alexandria database"}, "values": {"magnetic_order": "antiferromagnetic", "kind_of_order_is_decided_in_this_method": true, "net_moment_μB_per_formula_unit": 0.0, "site_moments_μB": {"Cu": [0.53, -0.53], "Cl3": [0.07, -0.07], "Cl4": [0.07, -0.07], "Cl5": [0.08, -0.08], "Cl6": [0.06, -0.06]}, "list_of_orders": [{"order": "the ground state's order (spins opposed in all of the Cu–Cu pairs at 6.20 Å, none at 6.31 Å and none at 6.66 Å)", "energy_meV_per_magnetic_atom": -1.3}, {"order": "spins opposed in all of the Cu–Cu pairs at 6.20 Å, all at 6.31 Å and all at 6.66 Å", "energy_meV_per_magnetic_atom": -1.0}, {"order": "spins opposed in none of the Cu–Cu pairs at 6.20 Å, all at 6.31 Å and all at 6.66 Å", "energy_meV_per_magnetic_atom": -0.2}, {"order": "parallel spins", "energy_meV_per_magnetic_atom": 0}]}, "ground_state": {"method": "r²SCAN", "program": "dft", "energy_above_hull_meV_per_atom": 51}, "notes_on_the_results": {"notes": ["By their coarse meshes of k-points, the list's energies can be several meV off.", "The crystal's relaxation moved far from the starting structure.", "Spins are opposed in all of the Cu–Cu pairs at 6.20 Å and in none at 6.31 Å. The spins form alternating (101) layers, 5.0 Å apart.", "This is the lowest state found from nine collinear starts. The list's distances and energies, per Cu, are from rougher runs with fewer k-points, on the structure relaxed from parallel spins. With the full k-points, and relaxed only where that promised a gain, this state lies 1.3 meV per Cu below parallel spins. Relaxing this order promised next to no gain, so its structure is the one to which the parallel start relaxed. The list leaves out further states, from +1.9 up.", "Without a U, the gap in r²SCAN of a compound with moments on an open d shell can be several times too narrow."]}}